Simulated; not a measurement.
{"formula": "Lu2Si2O7", "space_group": "P2_1/c", "property": "spin–orbit splittings at the band edges", "method": {"name": "r²SCAN with spin–orbit coupling", "program": "dft", "known_error": "In our tests on 11 semiconductors with no atom heavier than tellurium, r²SCAN's split-off energies were typically 5% under the measured ones (in Carrier and Wei, arXiv:cond-mat/0403409), while its gaps are usually too narrow, and its spin splittings have had only one test against measurement (Sakano et al., arXiv:1205.3005)."}, "notes": ["The bands, and so the gap, were made self-consistent with spin–orbit coupling, with no atom moved.", "The crystal has an inversion, which with time reversal keeps every level twofold, so no band's spins are split.", "r²SCAN puts lutetium's filled 4f level too high, so it may form the valence top here or mix into it, where a real crystal's doesn't.", "The remaining notes are on the crystal's structure and ground state.", "The gap in r²SCAN is typically 20 to 30% too narrow, by our tests."], "structure": {"cell": {"a": 4.703, "b": 10.629, "c": 5.492, "beta": 96.25}, "sites": [["Lu", "4e", 0.3912, 0.1512, 0.5925], ["Si", "4e", 0.1396, 0.613, 0.3534], ["O", "2a", 0, 0, 0], ["O", "4e", 0.1198, 0.2045, 0.2567], ["O", "4e", 0.2958, 0.5504, 0.1301], ["O", "4e", 0.3779, 0.684, 0.5412]], "relaxed_in": "r²SCAN", "starting_structure": "a calculated one from the Open Quantum Materials Database"}, "values": {"r²SCAN_gap_without_the_coupling_eV": 5.49, "r²SCAN_gap_with_the_coupling_eV": 5.4, "valence_top_at": "Γ", "conduction_bottom_at": "Γ", "valence_spin_splitting_meV": 0, "valence_spin_splitting_coefficient_α_eV_Å": 0, "conduction_spin_splitting_meV": 0, "conduction_spin_splitting_coefficient_α_eV_Å": 0}, "measured": ["Measured on Lu2Si2O7 (C2/m): optical gap 7.15 eV (10 K, exciton peak in synchrotron VUV luminescence excitation)."], "ground_state": {"method": "r²SCAN", "program": "dft", "energy_above_hull_meV_per_atom": 0, "magnetic_order": "none"}, "notes_on_the_results": {"notes": ["Without the coupling, neither edge is a threefold level that lies clear of the other bands, so no split-off energy is given."]}, "run_times": {"this_property": ["r²SCAN+SOC single point with band energies (22 atoms, 40 k-points, with a search for the band edges over many further k-points): 21 s on 16 vCPUs (AMD EPYC)."]}}